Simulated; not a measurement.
{"formula": "C18H15CrNO3", "space_group": "P-1", "property": "point defect", "of": {"defect": "S on O's site", "site": ["O", "2i", 0.4058, 0.0954, 0.0324]}, "method": {"name": "HSE06 supercell at one k-point, with the atoms held where r²SCAN+rVV10 left them after a search in PBEsol, and corrected for its size", "program": "VASP 6.6.1, with our DFT code for the band gap and the permittivities, and pydefect 0.10.1 for the correction"}, "notes": ["Charges from +2 to −2 were calculated, in a supercell of 152 atoms whose images lie 10.8 Å apart. There, at one mean-value k-point, away from Γ, VASP relaxed 17 defect structures with PBEsol, and then, with r²SCAN+rVV10, the best at each charge that the defect held. A relaxation stops, often at its first step in the second functional, once it is predicted to gain under 4 meV more in the first or 8 meV in the second, and that gain is counted. One that runs out of steps may have up to 50 meV left. The size correction (after Kumagai and Oba) uses a static permittivity of 3.2 to 3.6 by axis. Of three sites it is on the one that is lowest at a charge of 0, by 0.05 and 0.13 eV in PBEsol. Its other charges were started only there, and on another site its levels may differ.", "An electron that might trap itself beside it wasn't sought.", "The remaining notes are on the crystal's structure and ground state.", "In a crystal of molecules, the gap in r²SCAN+rVV10 was typically 35 to 45% narrower than by G₀W₀ in our tests."], "caution": "Some of these results are doubtful; see the notes after them.", "values": {"stable_charges": null, "transition_levels": null}, "structure": {"cell": {"a": 7.853, "b": 10.054, "c": 10.762, "alpha": 92.39, "beta": 110.73, "gamma": 107.06}, "sites": [["N", "2i", 0.0404, 0.3791, 0.2054], ["H", "2i", 0.0699, 0.9368, 0.4097], ["H", "2i", 0.0721, 0.1541, 1.0163], ["H", "2i", 0.1019, 0.6754, 0.0205], ["H", "2i", 0.0969, 0.0255, 0.8231], ["H", "2i", 0.117, 0.8557, 0.6132], ["H", "2i", 0.1569, 0.3247, 0.576], ["H", "2i", 0.1826, 0.8096, 0.8476], ["H", "2i", 0.2481, 0.7647, 0.449], ["H", "2i", 0.2201, 0.5085, 0.0619], ["H", "2i", 0.2597, 0.559, 0.7944], ["H", "2i", 0.2844, 0.3914, 0.8501], ["H", "2i", 0.35, 0.5381, 0.519], ["H", "2i", 0.4333, 0.6547, 0.3543], ["H", "2i", 0.4261, 0.6616, 0.1187], ["H", "2i", 0.4201, 0.3746, 0.2122], ["Cr", "2i", 0.292, 0.9383, 0.2351], ["C", "2i", 0.0058, 0.1729, 0.9147], ["C", "2i", 0.0201, 0.1004, 0.8066], ["C", "2i", 0.0285, 0.7603, 0.6321], ["C", "2i", 0.0636, 0.7353, 0.7633], ["C", "2i", 0.0733, 0.8768, 0.3253], ["C", "2i", 0.0955, 0.7295, 0.1069], ["C", "2i", 0.1221, 0.3393, 0.4718], ["C", "2i", 0.1744, 0.7801, 0.3476], ["C", "2i", 0.1859, 0.4744, 0.3056], ["C", "2i", 0.1878, 0.7059, 0.238], ["C", "2i", 0.2308, 0.4587, 0.4404], ["C", "2i", 0.3004, 0.6036, 0.2661], ["C", "2i", 0.359, 0.0306, 0.1084], ["C", "2i", 0.3459, 0.4902, 0.82], ["C", "2i", 0.3534, 0.5651, 0.1482], ["C", "2i", 0.3786, 0.1107, 0.3365], ["C", "2i", 0.468, 0.075, 0.6944], ["C", "2i", 0.4789, 0.4748, 0.1829], ["O", "2i", 0.3164, 0.0875, 0.6493], ["O", "2i", 0.4058, 0.0954, 0.0324], ["O", "2i", 0.434, 0.2221, 0.4]], "relaxed_in": "r²SCAN+rVV10", "starting_structure": "a measured one from the Crystallography Open Database"}, "ground_state": {"method": "r²SCAN+rVV10", "program": "our DFT code", "energy_above_hull_meV_per_atom": 273, "magnetic_order": "none"}, "notes_on_the_results": {"notes": ["VASP then ran HSE06 on three of the defect's structures and on the perfect cell, with the atoms held. Those are the states that were stable in r²SCAN or might become so, and the hybrid hasn't tested any other charge. The valence-band top is the perfect cell's highest level, moved by r²SCAN's step from its k-point to the true top, and the gap of 4.0 eV is HSE06's by our DFT code.", "Its levels in HSE06 aren't settled, since not every run finished soundly.", "Counting from the valence-band top, the study from r²SCAN+rVV10's energies, in the same gap, has no level in the gap.", "These further numbers aren't settled. By HSE06's own states, at +1 and 0, (+1/0) lies 0.13 eV above the valence-band top. The energy of so spread a hole depends on the cell. At its one k-point, the perfect crystal's highest filled level lies 0.04 eV below the valence-band top, and the hole gains up to 0.09 eV by exchange with itself.", "The remaining notes are on the crystal's structure and ground state.", "Its volume ends 5% smaller than in the measured structure from which it began. The calculation leaves out thermal and zero-point expansion."], "on_the_method": {"known_error": "This sort of defect wasn't checked systematically, but donors' levels deeper than 0.1 eV were 0.3 eV from measured ones on average, and anion vacancies' 0.5 eV."}}, "run_times": {"this_property": ["Our DFT code, r²SCAN single point, 2 runs (76 atoms): 13 s (18 k-points) and 30 s (60 k-points) on 16 vCPUs (Intel Xeon).", "Our DFT code, r²SCAN single point with band energies, 3 runs (76 atoms): from 33 s (18 k-points, bands at 30 k-points) to 82 s (18 k-points, bands at 96 k-points) on 16 vCPUs (Intel Xeon), summing to 2.5 min.", "Our DFT code, HSE06 single point with band energies (76 atoms, 12 k-points, bands at 2 k-points): 4.7 min on 32 vCPUs (Intel Xeon).", "Our DFT code, r²SCAN DFPT Γ-point phonons, permittivity and Born charges with their ground state (76 atoms, 18 k-points, further k-points of its own for the field's response): 5.8 min on 16 vCPUs (Intel Xeon).", "pydefect, finite-size charge corrections, 16 runs: 2 to 4 s each on 4 vCPUs (AMD EPYC), summing to 46 s.", "Its runs, timed or not, include those on the perfect crystal, and the semilocal search for the defect's structures."]}}